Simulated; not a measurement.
{"formula": "RbNaNi2Cl8", "space_group": "R-3", "property": "effective masses", "method": {"name": "r²SCAN+U+rVV10 without spin–orbit coupling or phonons, as the bare bands' conductivity masses, averaged over each edge's carriers at 300 K", "program": "The DFT code and BoltzTraP2 26.3.1"}, "notes": ["A carrier's mass is the harmonic mean over directions.", "The distance to the next band is the least at one k-point, among the states within 0.1 eV of the edge.", "The masses are averaged over magnetic domains.", "The moments are held in their order, which a real crystal may have lost at 300 K. Another order, even of nearly the same energy, can halve or double a heavy mass.", "Values are capped at 50 mₑ. A heavier mass is only rough, and the interpolation's noise can make it far too light.", "These masses can depend strongly on the U, and with the same U two codes differed by a quarter in one of our tests. Real carriers in such a crystal may hop as small polarons, which are left out.", "The remaining notes are on the crystal's structure and ground state.", "In our tests on five chlorides and bromides, the gap in r²SCAN with a U was up to 1.5 eV too narrow.", "r²SCAN+U+rVV10 can choose the wrong magnetic order, or give one to a crystal that really has none."], "caution": "Some of these results are doubtful; see the notes after them.", "structure": {"cell": {"a": 6.317, "c": 26.943}, "sites": [["Rb", "3a", 0, 0, 0], ["Na", "3b", 0, 0, 0.5], ["Ni", "6c", 0, 0, 0.2519], ["Cl", "6c", 0, 0, 0.3317], ["Cl", "18f", -0.0035, 0.3553, 0.4395]], "relaxed_in": "r²SCAN+U+rVV10 (U = 2.4 eV on Ni)", "starting_structure": "a calculated one from the Alexandria database"}, "values": {"electron_mass_mₑ": 13, "electron_masses_by_direction_mₑ": {"in the ab plane": 9.2, "along c": "over 50"}, "electron_density_of_states_mass_mₑ": 12, "effective_density_of_conduction_states_at_300_K_per_cm3": 9.9e+20, "distance_to_the_next_conduction_band_of_its_spin_eV": 0.0, "hole_mass_mₑ": 6.1, "hole_masses_by_direction_mₑ": {"in the ab plane": 4.7, "along c": 15}, "hole_density_of_states_mass_mₑ": 7.6, "effective_density_of_valence_states_at_300_K_per_cm3": 5.2e+20, "distance_to_the_next_valence_band_of_its_spin_eV": 0.0}, "ground_state": {"method": "r²SCAN+U+rVV10", "program": "dft", "energy_above_hull_meV_per_atom": 177, "magnetic_order": "antiferromagnetic"}, "notes_on_the_results": {"notes": ["Electrons: 9.25 mₑ in the ab plane and 57 along c, with a harmonic mean of 12.8. Their density-of-states mass, with all bands and valleys, is 11.6 mₑ. At the edge's own wavevector, the next band of its spin lies 0.05 eV higher. Among the states within 0.1 eV of the edge, that vertical distance falls to zero.", "The gap of these bands, 1.50 eV, is well under HSE06's, 2.58, but HSE06 can overstate the gaps of such compounds, so either may be the nearer.", "The magnetic cell is twice as large as the crystal's primitive cell. That folds the bands, so the next band can be the same one, brought from another wavevector."], "on_the_method": {"known_error": "We have no test on magnets or on bands as narrow as its electrons' and holes', whose masses depend strongly on the functional and the U, and whose real carriers often hop as small polarons."}}, "run_times": {"this_property": ["r²SCAN+U+rVV10 single point with band energies, 6 runs (24 atoms, 100 k-points, spin-polarised): from 51 s (bands at 1 k-point) to 4.2 min (bands at 320 k-points) on 16 vCPUs (Intel Xeon), summing to 15 min.", "BoltzTraP2, band interpolation and Boltzmann transport (24 atoms, 34 bands, 581 irreducible k-points): 8 s on 4 vCPUs (AMD EPYC).", "Together these used 4.0 vCPU-hours."]}}